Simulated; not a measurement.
{"title": "A matched pair for the selective deposition of In₂O₃: InCp, with aniline as the inhibitor, on Mo(110) and on Al₂O₃", "precursor": "InCp [(cyclopentadienyl)indium]", "inhibitor": "aniline", "co-reactant": "H₂O [water]", "series": ["Selective deposition: each precursor, after aniline, on two surfaces. The first is bare Mo(110), and the second is amorphous Al₂O₃ with 7.2 OH per nm²"], "method": "Plane-wave PAW DFT, on periodic slabs. Learned potentials quenched any glass and proposed the poses and paths, and r²SCAN+rVV10 refined the lowest, so it gives the structures, bond lengths and charges. The other functionals' energies are single points on those structures, with hybrids only where the slab has a gap. A lower pose or path may exist, and only a few sorts of first reaction were searched. On a layer those were up to three sorts at what is left of the surface, and one attack on the inhibitor.", "known_errors": "Such calculations failed our test of whether they predict a measured selectivity. A kinetic rule, which we fixed beforehand, turned their energies into a call of growth on one surface, on the other, or with no selectivity. It was right for 22 of 50 published cases (44%), where always saying “no selectivity” is right for 25. Of the 25 selective cases it got 6 and had 3 backwards, and it called 9 of the other 25 selective. Where all the functionals agreed it was right for 19 of 38. On 24 further cases it got 11, as does that same guess. This tests the slabs, the energies and that rule together, and says nothing of any one energy's accuracy. The simpler comparisons of rates that are given here weren't tested themselves, and neither they nor the methods' agreement should be read as a forecast of whether or where a film grows. Each surface is one small, ideal patch, which is taken to stay as it is. A rate is that of the most reactive site that was found, however scarce, so a face with few such sites can seem as reactive as one with many. Steps, grain boundaries, dirt, later reactions, the precursor's decomposition in the gas and the growth of nuclei are left out, so a ratio of first steps' rates isn't a film's selectivity. This method's transition states missed our check against measurements: r²SCAN+rVV10 put 18 of 19, mostly of small molecules on silicon and metals, lower against the gas than experiments do, and was off by 0.38 eV on average (76% of their mean size, or 3.7 decades in a rate at 250 °C), and rev-vdW-DF2 by 0.30 eV (59%). A second check judged r²SCAN+rVV10's mean errors by pass marks that we fixed beforehand. Its measurements are mostly of small molecules, and its desorptions mostly of weakly bound ones, near 200 K. The 55 free-energy barriers to desorption from metals were 22% off, mostly too high, which passes, but is no better than guessing one value for all (rev-vdW-DF2 was 30% off, mostly too low, and misses). Without Au and Ag r²SCAN+rVV10's error is 32%, which would miss. The 31 on bare oxides and graphite were 18% off, which passes (rev-vdW-DF2 was 29% off, and misses). The 20 prefactors of desorption were 1.5 decades off, mostly too high, which only just passes, but is no better than guessing one value for all. The 16 free-energy barriers to a first reaction on metals were 26% off, mostly too low, which misses (rev-vdW-DF2 was 26% off, mostly too low, and misses). The 14 free-energy barriers to a layer's decomposition on metals were 51% off, mostly too high, which misses, and is no better than guessing one value for all (rev-vdW-DF2 was 50% off, and misses). The worst was four times too high, in a perfect layer that left its fragments no free site, and 3 more layers gave no value. The 10 chances that a precursor reacts at a collision were 4.2 decades off, too high in 8, which misses, and is no better than guessing one value for all (rev-vdW-DF2 was 4.0 decades off, too high in 8, and misses). About half of those references are our estimates from the dose that saturates a face, whereas the calculation is for its best site. The 12 chances that H₂ or CH₄ reacts at a collision with a metal were 1.6 decades off, too high in 12, which passes (rev-vdW-DF2 was 1.0 decades off, too high in 10, and passes). The 43 full layers' densities were 27% off, which misses. On metals the outcome was right for 42 of 43 molecules that react on heating, and 18 of 27 that leave whole, which misses. Another 5 of its slowest cases hadn't ended. No rate was checked for a precursor of Mo, Ru or Hf, on a native oxide, or for any precursor on a layer. The Al₂O₃ slab isn't in its lowest form. The values here count from the slab as it was prepared, unless they say otherwise.", "definitions": "Energies are electronic ones, in eV, with no zero-point term. A binding energy, a top and a reaction energy count from the surface and the molecule apart, and are negative where they lie lower. A reaction's top is its highest saddle, or what stands in for one, and its products may lie higher still. Its barrier is that top above the whole molecule's bound state, as it's given. No barrier was searched between that state and the gas or a path's start, so the desorption barrier is taken as the binding's size. A reaction's values are those of the site where its path was followed, and its product may lie lower at another. A table of the fastest reaction's rates takes each method's own fastest at each temperature. But on a layer each reaction's way in from the gas was followed too, and gives the top where it's the harder step. A layer's loss counts from the intact layer, with any co-reactant apart. It's that of one of the better-held molecules, so a weaker one may go sooner, and the last ones later. A method that has no value for it is given r²SCAN+rVV10's in the fates. Those and the uptakes are a freshly dosed layer's, before any co-reactant. A star marks what is bound to the surface, and ·H a molecule or ligand that has taken up a hydrogen.", "rates": {"about": "Rates are by transition-state theory, from each named method's energies on r²SCAN+rVV10's structures, with a value for each temperature. The spread is the range of the methods' logarithms. rev-vdW-DF2 and optB88-vdW are close kin, so their agreement shows little. Gases are ideal, with their translation, rigid rotation, symmetry number and spin. Calculated vibrations are r²SCAN+rVV10's harmonic ones, of the whole molecule and of the surface's light atoms that it engages. A small imaginary one counts as real, and any under 50 cm⁻¹ is raised to that. Estimated vibrations come from a rule of ours, which turns a gas's rigid motions into soft vibrations and is fitted to calculated ones, so their prefactors are only typical ones. On 919 calculated states, most of them outside that fit, it misses the free energy's thermal part by 12% on average (about 13-fold in a rate at 280 °C), and by far more with bulky ligands, so it's shifted to match a like calculated state where there is one. For a bulky precursor that is bonded or reacting on an insulator's layer, that shift instead comes from fits of ours to how tightly its structure is held, made on about 4,000 calculated states. With each face left out in turn, they miss those states' thermal part by 5% on average (about threefold in a rate at 250 °C). They're less sure in the most crowded states, and at a top that is no saddle. On a conductor's layer the same fits are used, and are less sure, since they were made on insulators. They're corrected there by half of their mean miss on the clean face, for that precursor or else for others. Every site is taken to cover 0.2 nm², to match the calculated one, to ignore its neighbours and to trap each molecule that strikes it while it's empty. Desorption follows from that by detailed balance. “At once” marks a constant over kT/h, about 10¹³ s⁻¹, where this theory fails and no spread is given. A reaction's rate is how fast an unreacted site is converted for good, if that were its only reaction. A product can fall back until its by-product leaves, or until a further step uses it up, which is assumed to take a second. Only the time that a site spends unreacted is counted, so a rate can exceed that step's. A layer's group that leaves as a molecule counts as lost only once it's in the gas. An H atom that splits off an arriving molecule on a metal is assumed not to return. The rate includes the wait for a molecule, so it can't exceed the collisions, and methods that all reach that limit may still differ on the barrier. Tunnelling, other conformers and a weakly bound molecule's free gliding are left out, so the spread isn't the whole error. These are single steps on an ideal face, and not rates of growth.", "celsius": [150, 250, 350], "pressures_Pa": {"precursor": 10, "inhibitor": 100, "co-reactant": 100}}, "surfaces": {"Mo(110)": {"is": "bare Mo(110)", "work_function_eV": {"r²SCAN+rVV10": 4.74}}, "Al₂O₃": {"is": "amorphous Al₂O₃ with 7.2 OH per nm²", "note": "This is one patch of 1.1 nm² of one glass, whose sites differ from each other and from other patches'.", "slab's_band_edges_from_the_vacuum_eV": {"r²SCAN+rVV10": {"highest_filled": -6.72, "lowest_empty": -2.14}, "HSE06-D3(BJ)": {"highest_filled": -7.6, "lowest_empty": -1.92}}}}, "precursor_on_the_clean_surfaces": {"Mo(110)": {"cell": "1.12 nm², 64 atoms before the gas, 3×3 k-points and 510 eV", "doubts": ["Some of these results are doubtful; see the notes after them."], "whole_molecule": {"held_by": "4 bonds between its In and the face's Mo, 5 bonds between its C and the face's Mo and 1 bond between its H and the face's Mo", "shortest_distances_Å": {"its In to the face's Mo": 2.8, "its C to the face's Mo": 2.32, "its H to the face's Mo": 2.01}, "its_most_stretched_bond": "In–C, by 48%", "bader_charge_of_the_bound_molecule_e": -0.6, "binding_energy_eV": {"r²SCAN+rVV10": -2.71, "rev-vdW-DF2": -2.35, "optB88-vdW": -2.24, "spread": "0.47 eV (17%)"}, "vibrations": "calculated", "desorption": {"log10_prefactor_per_second_at_250_C": 17.1, "log10_rate_constant_per_second": {"r²SCAN+rVV10": [-15.2, -9.0, -4.8], "rev-vdW-DF2": [-10.8, -5.5, -1.8], "optB88-vdW": [-9.6, -4.4, -1.0], "spread": [5.6, 3.8]}}}, "fastest_reaction_by_r²SCAN+rVV10_at_250_C": {"equation": "InCp → In* + C₅H₅*", "doubts": ["Some of these results are doubtful; see the notes after them."], "sort": "scission of its In–C₅H₅ bond", "lengths_at_its_top_Å": {"In–C, parting": 2.79}, "bader_charge_of_the_gas's_atoms_at_its_end_e": -1.04, "top_eV": {"r²SCAN+rVV10": -2.59, "rev-vdW-DF2": -2.3, "optB88-vdW": -2.23, "spread": "0.36 eV (14%)"}, "vibrations": "calculated", "log10_prefactor_per_second_at_250_C": 12.8, "notes_on_the_results": {"doubts": ["One of its bonds parts where no saddle was located, so its saddle is that of another stage."]}}, "log10_rate_of_the_fastest_reaction_per_site_per_second": {"r²SCAN+rVV10": [4.3, 4.2, 4.2], "rev-vdW-DF2": [4.3, 4.2, 4.2], "optB88-vdW": [4.3, 4.2, 4.2], "spread": [0.0, 0.0, 0.0]}, "other_reactions": [{"equation": "InCp → C₅H₄In* + H*, by C–H scission"}], "notes_on_the_results": {"doubts": ["The bound molecule has a bond far longer than in the gas (In–C, by 48%), so it's only loosely called whole. Its binding, and the barriers that count from it, are those of a molecule that has already opened or partly come apart."]}}}, "inhibitor_on_the_clean_surfaces": {"Mo(110)": {"cell": "1.12 nm², 64 atoms before the gas, 3×3 k-points and 510 eV", "whole_molecule": {"held_by": "10 bonds between its C and the face's Mo and 1 bond between its N and the face's Mo", "shortest_distances_Å": {"its C to the face's Mo": 2.2, "its N to the face's Mo": 2.3}, "its_most_stretched_bond": "C–C, by 5%", "bader_charge_of_the_bound_molecule_e": -0.97, "binding_energy_eV": {"r²SCAN+rVV10": -3.47, "rev-vdW-DF2": -3.16, "optB88-vdW": -2.94, "spread": "0.53 eV (15%)"}, "vibrations": "calculated", "desorption": {"log10_prefactor_per_second_at_250_C": 19.2, "log10_rate_constant_per_second": {"r²SCAN+rVV10": [-22.3, -14.3, -9.0], "rev-vdW-DF2": [-18.6, -11.3, -6.4], "optB88-vdW": [-16.0, -9.2, -4.7], "spread": [6.3, 5.1, 4.3]}}}, "fastest_reaction_by_r²SCAN+rVV10_at_250_C": {"equation": "aniline → NHPh* + H*, by N–H scission", "doubts": ["Some of these results are doubtful; see the notes after them."], "sort": "scission of its N–H bond", "lengths_at_its_top_Å": {"N–H, parting": 1.4}, "bader_charge_of_the_gas's_atoms_at_its_end_e": -1.69, "barrier_eV": {"r²SCAN+rVV10": 0.92, "rev-vdW-DF2": 0.9, "optB88-vdW": 0.92, "spread": "0.02 eV (2%)"}, "top_eV": {"r²SCAN+rVV10": -2.55, "rev-vdW-DF2": -2.26, "optB88-vdW": -2.02, "spread": "0.53 eV (21%)"}, "reaction_energy_eV": {"r²SCAN+rVV10": -3.72, "rev-vdW-DF2": -3.34, "optB88-vdW": -3.16, "spread": "0.56 eV (15%)"}, "vibrations": "calculated", "log10_prefactor_per_second_at_250_C": 13.4, "notes_on_the_results": {"doubts": ["By r²SCAN+rVV10 at 250 °C its H could return within a second, so its rate holds only if that H is carried off.", "Its reaction energy is that of a lower form of the product, to which no way was calculated."]}}, "log10_rate_of_the_fastest_reaction_per_site_per_second": {"r²SCAN+rVV10": [4.4, 5.3, 5.3], "rev-vdW-DF2": [5.3, 5.3], "optB88-vdW": [4.4, 5.3, 5.3]}, "other_reactions": [{"equation": "aniline → C₆H₆N* + H*, by C–H scission", "r²SCAN+rVV10": {"reaction_energy_eV": -3.48}}]}, "Al₂O₃": {"cell": "1.11 nm², 111 atoms before the gas, 1×1 k-points and 540 eV", "whole_molecule": {"held_by": "1 bond between its N and the face's Al", "shortest_distances_Å": {"its N to the face's Al": 2.1}, "its_most_stretched_bond": "N–C, by 3%", "bader_charge_of_the_bound_molecule_e": 0.04, "binding_energy_eV": {"r²SCAN+rVV10": -1.44, "rev-vdW-DF2": -1.32, "optB88-vdW": -1.52, "HSE06-D3(BJ)": -1.51, "ωB97M-V": -1.55, "spread": "0.23 eV (16%)"}, "vibrations": "calculated", "desorption": {"log10_prefactor_per_second_at_250_C": 18.0, "log10_rate_constant_per_second": {"r²SCAN+rVV10": [2.4, 5.4, 7.4], "rev-vdW-DF2": [3.9, 6.6, 8.4], "optB88-vdW": [1.5, 4.7, 6.8], "HSE06-D3(BJ)": [1.7, 4.8, 6.9], "ωB97M-V": [4.5, 6.6]}}}, "fastest_reaction_by_r²SCAN+rVV10_at_250_C": {"equation": "OH* + aniline → NHPh* + H₂O", "sort": "condensation of its N–H with the face's O–H group", "lengths_at_its_top_Å": {"N–H, parting": 1.31, "H–O, forming": 1.21, "Al–N, forming": 1.96}, "barrier_eV": {"r²SCAN+rVV10": 1.57, "rev-vdW-DF2": 1.55, "optB88-vdW": 1.61, "ωB97M-V": 1.75}, "top_eV": {"r²SCAN+rVV10": 0.12, "rev-vdW-DF2": 0.23, "optB88-vdW": 0.08, "HSE06-D3(BJ)": 0.09, "ωB97M-V": 0.2, "spread": "0.15 eV (125%)"}, "reaction_energy_with_the_by_product_in_the_gas_eV": {"r²SCAN+rVV10": 0.28, "rev-vdW-DF2": 0.31, "optB88-vdW": 0.21, "HSE06-D3(BJ)": 0.16, "ωB97M-V": 0.24, "spread": "0.15 eV (54%)"}, "the_same_with_the_product_settled_to_a_lower_form_which_the_rates_do_not_use_eV": {"r²SCAN+rVV10": 0.14, "rev-vdW-DF2": 0.18, "optB88-vdW": 0.05, "HSE06-D3(BJ)": -0.06, "ωB97M-V": 0.05, "spread": "0.24 eV (171%)"}, "desorption_barrier_of_the_by_product_eV": {"r²SCAN+rVV10": 0.61, "rev-vdW-DF2": 0.57, "optB88-vdW": 0.6, "HSE06-D3(BJ)": 0.6, "ωB97M-V": 0.57, "spread": "0.04 eV (7%)"}, "vibrations": "calculated", "log10_prefactor_per_second_at_250_C": 12.6}, "log10_rate_of_the_fastest_reaction_per_site_per_second": {"rev-vdW-DF2": [-4.4, -2.4, -2.0], "optB88-vdW": [-5.0, -1.7, -0.8], "HSE06-D3(BJ)": [-4.9, -1.7, -0.9], "ωB97M-V": [-6.7, -3.1, -1.8]}, "other_reactions": [{"equation": "aniline → NHPh* + H*, by N–H scission", "r²SCAN+rVV10": {"reaction_energy_eV": -0.71}, "notes_on_the_results": {"doubts": ["At 250 °C its product mostly falls back."]}}]}}, "inhibitor_layers": {"Mo(110)": {"form": "a layer of C₆H₆N from aniline, held by N–Mo and C–Mo bonds (aniline → C₆H₆N* + ½ H₂)", "molecules_in_the_cell": 4, "molecules_per_nm2": 2.6, "height_Å": 2.8, "bonds_to_the_face": {"N–Mo": {"for_each_molecule": 2.2, "mean_Å": 2.29}, "C–Mo": {"for_each_molecule": 9.5, "mean_Å": 2.43}}, "share_of_the_face_hidden_from_above": 0.93, "widest_opening_from_above_Å": 1.1, "widest_opening_with_one_missing_Å": 4.7, "energy_of_adding_the_first_eV": {"r²SCAN+rVV10": -3.3, "rev-vdW-DF2": -3.06, "optB88-vdW": -2.84, "spread": "0.46 eV (14%)"}, "loss_by_H₂O": {"equation": "C₆H₆N* + H₂O → aniline + OH*", "doubts": ["Some of these results are doubtful; see the notes after them."], "top_eV": {"r²SCAN+rVV10": 0.91, "rev-vdW-DF2": 1.06, "optB88-vdW": 1.07, "spread": "0.16 eV (18%)"}, "note": "In r²SCAN+rVV10 its top is crossed far faster than this, and the rate is set by the escape of what leaves.", "reaction_energy_with_the_by_product_adsorbed_eV": {"r²SCAN+rVV10": 0.42, "rev-vdW-DF2": 0.57, "optB88-vdW": 0.59, "spread": "0.17 eV (40%)"}, "reaction_energy_with_the_by_product_in_the_gas_eV": {"r²SCAN+rVV10": 2.07, "rev-vdW-DF2": 1.86, "optB88-vdW": 1.59, "spread": "0.48 eV (23%)"}, "the_same_with_the_product_settled_to_a_lower_form_which_the_rates_do_not_use_eV": {"r²SCAN+rVV10": 1.45, "rev-vdW-DF2": 1.27, "optB88-vdW": 1.01, "spread": "0.44 eV (30%)"}, "vibrations": "calculated", "notes_on_the_results": {"doubts": ["The layer is crowded, in that its weakest molecule gains 0.5 eV less than a lone one in r²SCAN+rVV10. Any one molecule's loss can relieve that, so a fast loss may only thin the layer."]}}}, "Al₂O₃": {"form": "a layer of C₆H₆N from aniline, held by N–Al bonds, in place of some of the face's OH (aniline + OH* → C₆H₆N* + H₂O)", "molecules_in_the_cell": 5, "molecules_per_nm2": 4.5, "height_Å": 4.5, "bonds_to_the_face": {"N–Al": {"for_each_molecule": 1.4, "mean_Å": 1.93}}, "hydrogen_bonds": {"the face's O–H to its N": {"for_each_molecule": 0.4, "mean_Å": 2.1}}, "share_of_the_face_hidden_from_above": 0.94, "widest_opening_from_above_Å": 1.5, "widest_opening_with_one_missing_Å": 2.7, "face's_protons_left_in_the_cell": {"O–H": 3}, "energy_of_adding_the_first_eV": {"r²SCAN+rVV10": 0.14, "rev-vdW-DF2": 0.19, "optB88-vdW": 0.05, "HSE06-D3(BJ)": -0.06, "ωB97M-V": 0.06, "spread": "0.25 eV (179%)"}, "loss_by_heat": {"equation": "C₆H₆N* + H* → aniline", "doubts": ["Some of these results are doubtful; see the notes after them."], "top_eV": {"r²SCAN+rVV10": 0.21, "rev-vdW-DF2": 0.16, "optB88-vdW": 0.16, "HSE06-D3(BJ)": 0.21, "ωB97M-V": 0.24, "spread": "0.08 eV (38%)"}, "note": "In r²SCAN+rVV10 its top is crossed far faster than this, and the rate is set by the escape of what leaves.", "reaction_energy_with_the_by_product_adsorbed_eV": {"r²SCAN+rVV10": -0.53, "rev-vdW-DF2": -0.49, "optB88-vdW": -0.52, "HSE06-D3(BJ)": -0.57, "ωB97M-V": -0.64, "spread": "0.15 eV (28%)"}, "reaction_energy_with_the_by_product_in_the_gas_eV": {"r²SCAN+rVV10": 1.11, "rev-vdW-DF2": 1.03, "optB88-vdW": 1.32, "HSE06-D3(BJ)": 1.11, "ωB97M-V": 1.23, "spread": "0.29 eV (26%)"}, "vibrations": "calculated", "log10_rate_per_molecule_per_second": {"r²SCAN+rVV10": [0.8, 4.2, 6.6], "rev-vdW-DF2": [2.2, 5.4, 7.5], "optB88-vdW": [-1.5, 2.4, 5.0], "HSE06-D3(BJ)": [0.4, 3.9, 6.3], "ωB97M-V": [-1.8, 2.1, 4.8], "spread": [4.0, 3.3, 2.7]}, "notes_on_the_results": {"doubts": ["The layer is crowded, in that its weakest molecule gains 0.3 eV less than a lone one in r²SCAN+rVV10. Any one molecule's loss can relieve that, so a fast loss may only thin the layer."]}}, "loss_by_H₂O": {"equation": "C₆H₆N* + H₂O → aniline + OH*", "doubts": ["Some of these results are doubtful; see the notes after them."], "top_eV": {"r²SCAN+rVV10": 0.33, "rev-vdW-DF2": 0.37, "optB88-vdW": 0.35, "HSE06-D3(BJ)": 0.49, "ωB97M-V": 0.48, "spread": "0.16 eV (48%)"}, "reaction_energy_with_the_by_product_in_the_gas_eV": {"r²SCAN+rVV10": -0.2, "rev-vdW-DF2": -0.22, "optB88-vdW": -0.02, "HSE06-D3(BJ)": -0.06, "ωB97M-V": 0.0, "spread": "0.22 eV (110%)"}, "vibrations": "calculated", "notes_on_the_results": {"doubts": ["A stretch of its way has no located saddle, and a higher one may lie there.", "The layer is crowded, in that its weakest molecule gains 0.3 eV less than a lone one in r²SCAN+rVV10. Any one molecule's loss can relieve that, so a fast loss may only thin the layer."]}}, "notes_on_the_results": {"doubts": ["At 200 °C, with the inhibitor at 100 Pa and what it gives off at 0.1 Pa, this layer's free energy is about 1.2 eV a cell above that of the clean face, by r²SCAN+rVV10 and a lone molecule's thermal terms. So it would fill only with more of the inhibitor, or less of that gas."]}}}, "precursor_on_a_full_layer": {"Mo(110)": {"cell": "1.54 nm², with 140 atoms in the slab and its layer, 2×2 k-points and a cutoff of 510 eV", "not_searched": ["The products of scission of its In–C₅H₅ bond didn't keep their bonds as DFT relaxed them."], "whole_molecule": {"held_by": "no bond or hydrogen bond, going by distances", "shortest_distances_Å": {"its C to an inhibitor's H": 2.74}, "height_of_its_In_above_the_undisturbed_layer's_highest_heavy_atom_Å": 5.1, "bader_charge_of_the_bound_molecule_e": 0.02, "binding_energy_eV": {"r²SCAN+rVV10": -0.57, "rev-vdW-DF2": -0.49, "optB88-vdW": -0.63, "spread": "0.14 eV (25%)"}, "vibrations": "estimated", "desorption": {"log10_prefactor_per_second_at_250_C": 16.1, "log10_rate_constant_per_second": {"r²SCAN+rVV10": [10.7, 11.7, 12.4], "rev-vdW-DF2": [11.6, 12.5, 13.0], "optB88-vdW": [9.9, 11.1, 11.9], "spread": [1.7, 1.4, 1.1]}}}, "fastest_reaction_by_r²SCAN+rVV10_at_250_C": {"equation": "[C₆H₅N]H* + InCp → [C₆H₅N]In* + CpH, where the inhibitor's group is in square brackets", "doubts": ["Some of these results are doubtful; see the notes after them."], "sort": "an attack at the inhibitor's own N–H", "lengths_at_its_top_Å": {"N–H, parting": 1.46, "H–C, forming": 1.34, "In–N, forming": 2.43}, "barrier_eV": {"r²SCAN+rVV10": 1.73, "rev-vdW-DF2": 1.71, "optB88-vdW": 1.71, "spread": "0.02 eV (1%)"}, "reaction_energy_with_the_by_product_in_the_gas_eV": {"r²SCAN+rVV10": 0.92, "rev-vdW-DF2": 0.87, "optB88-vdW": 0.84, "spread": "0.08 eV (9%)"}, "desorption_barrier_of_the_by_product_eV": {"r²SCAN+rVV10": 0.52, "rev-vdW-DF2": 0.45, "optB88-vdW": 0.58, "spread": "0.13 eV (25%)"}, "vibrations": "estimated", "log10_prefactor_per_second_at_250_C": 13.3, "notes_on_the_results": {"doubts": ["Its saddle wasn't followed down to the reactants and the products."]}}, "log10_rate_of_the_fastest_reaction_per_site_per_second": {"r²SCAN+rVV10": [-11.5, -9.1, -7.4], "rev-vdW-DF2": [-12.0, -9.5, -7.8], "optB88-vdW": [-10.5, -8.3, -6.8], "spread": [1.5, 1.0]}, "other_reactions": [{"equation": "InCp → C₅H₄In* + H*, by C–H scission", "doubts": ["Some of these results are doubtful; see the notes after them."], "r²SCAN+rVV10": {"reaction_energy_eV": -0.06}, "notes_on_the_results": {"doubts": ["Its saddle wasn't followed down to the reactants and the products.", "The search moved inhibitors by up to 4.6 Å across the face, and the energies include that. No barrier to those moves was calculated, so the layer may block more than this shows."]}}]}, "Al₂O₃": {"note": "These take the layer as given, though r²SCAN+rVV10 doesn't show it to stay at 150 or 250 or 350 °C.", "cell": "1.11 nm², with 166 atoms in the slab and its layer, 1×1 k-points and a cutoff of 540 eV", "not_searched": ["The clean face's reaction InCp → In* + C₅H₅* wasn't searched here."], "whole_molecule": {"held_by": "no bond or hydrogen bond, going by distances", "shortest_distances_Å": {"its H to an inhibitor's C": 2.69}, "height_of_its_In_above_the_undisturbed_layer's_highest_heavy_atom_Å": 3.7, "bader_charge_of_the_bound_molecule_e": 0.01, "binding_energy_eV": {"r²SCAN+rVV10": -0.35, "rev-vdW-DF2": -0.3, "optB88-vdW": -0.44, "HSE06-D3(BJ)": -0.36, "ωB97M-V": -0.41, "spread": "0.14 eV (40%)"}, "vibrations": "estimated", "desorption": {"log10_rate_constant_per_second": {"r²SCAN+rVV10": ["at once", "at once", "at once"], "rev-vdW-DF2": ["at once", "at once", "at once"], "optB88-vdW": [12.2, 13.0, "at once"], "HSE06-D3(BJ)": ["at once", "at once", "at once"], "ωB97M-V": [12.6, "at once", "at once"]}}}, "fastest_reaction_by_r²SCAN+rVV10_at_250_C": {"equation": "O–H* + InCp → O–In* + CpH", "sort": "exchange of its C₅H₅ with the face's O–H", "lengths_at_its_top_Å": {"O–H, parting": 1.18, "H–C, forming": 1.47, "In–O, forming": 3.14}, "barrier_eV": {"r²SCAN+rVV10": 2.0, "rev-vdW-DF2": 2.14, "optB88-vdW": 2.09, "HSE06-D3(BJ)": 2.04, "ωB97M-V": 1.94, "spread": "0.20 eV (10%)"}, "reaction_energy_with_the_by_product_in_the_gas_eV": {"r²SCAN+rVV10": 0.46, "rev-vdW-DF2": 0.44, "optB88-vdW": 0.33, "HSE06-D3(BJ)": 0.36, "ωB97M-V": 0.33, "spread": "0.13 eV (28%)"}, "desorption_barrier_of_the_by_product_eV": {"r²SCAN+rVV10": 0.3, "rev-vdW-DF2": 0.25, "optB88-vdW": 0.36, "HSE06-D3(BJ)": 0.34, "ωB97M-V": 0.35, "spread": "0.11 eV (37%)"}, "vibrations": "estimated", "log10_prefactor_per_second_at_250_C": 11.2}, "log10_rate_of_the_fastest_reaction_per_site_per_second": {"r²SCAN+rVV10": [-20.2, -16.5, -14.0], "rev-vdW-DF2": [-22.6, -18.4, -15.6], "optB88-vdW": [-20.3, -16.6, -14.1], "HSE06-D3(BJ)": [-20.7, -16.9, -14.3], "ωB97M-V": [-18.9, -15.5, -13.1], "spread": [3.7, 2.9, 2.5]}}}, "precursor_on_a_layer_with_one_molecule_missing": {"Mo(110)": {"cell": "1.54 nm², with 127 atoms in the slab and its layer, 2×2 k-points and a cutoff of 510 eV", "not_searched": ["No further reaction was searched, since in the learned potential the precursor reacts freely with the face itself."], "whole_molecule": {"held_by": "bonding of its In to the face's Mo, bonding of its C to the face's Mo and bonding of its H to the face's Mo", "shortest_distances_Å": {"its In to the face's Mo": 2.73}, "height_of_its_In_above_the_undisturbed_layer's_highest_heavy_atom_Å": 0.0, "bader_charge_of_the_bound_molecule_e": -0.79, "binding_energy_eV": {"r²SCAN+rVV10": -1.9, "rev-vdW-DF2": -1.68, "optB88-vdW": -1.65, "spread": "0.25 eV (13%)"}, "vibrations": "estimated", "desorption": {"log10_prefactor_per_second_at_250_C": 17.0, "log10_rate_constant_per_second": {"r²SCAN+rVV10": [-5.0, -0.8, 2.1], "rev-vdW-DF2": [-2.4, 1.3, 3.8], "optB88-vdW": [-2.0, 4.1]}}}, "fastest_reaction_by_r²SCAN+rVV10_at_250_C": {"equation": "InCp → In* + C₅H₅*", "doubts": ["Some of these results are doubtful; see the notes after them."], "sort": "scission of its In–C₅H₅ bond", "lengths_at_its_top_Å": {"In–C, parting": 2.82}, "barrier_eV": {"r²SCAN+rVV10": 0.32, "rev-vdW-DF2": 0.47, "optB88-vdW": 0.56, "spread": "0.24 eV (75%)"}, "top_eV": {"r²SCAN+rVV10": -1.58, "rev-vdW-DF2": -1.21, "optB88-vdW": -1.09, "spread": "0.49 eV (31%)"}, "reaction_energy_eV": {"r²SCAN+rVV10": -2.17, "rev-vdW-DF2": -1.77, "optB88-vdW": -1.52, "spread": "0.65 eV (30%)"}, "vibrations": "estimated", "log10_prefactor_per_second_at_250_C": 12.3, "notes_on_the_results": {"doubts": ["By r²SCAN+rVV10 at 250 °C its product mostly falls back, so its rate rests on the assumed further step, and would be higher if that is quicker, as when its parts move apart on the metal or one of them desorbs."]}}, "log10_rate_of_the_fastest_reaction_per_site_per_second": {"r²SCAN+rVV10": [1.5, 0.9, 0.5], "rev-vdW-DF2": [-0.7, -0.9, -1.1], "optB88-vdW": [-3.2, -2.9, -2.9], "spread": [4.7, 3.8, 3.4]}}, "Al₂O₃": {"note": "These take the layer as given, though r²SCAN+rVV10 doesn't show it to stay at 150 or 250 or 350 °C.", "cell": "1.11 nm², with 155 atoms in the slab and its layer, 1×1 k-points and a cutoff of 540 eV", "not_searched": ["The clean face's reaction InCp → In* + C₅H₅* wasn't searched here."], "whole_molecule": {"held_by": "no bond or hydrogen bond, going by distances", "shortest_distances_Å": {"its In to an inhibitor's H": 3.11}, "height_of_its_In_above_the_undisturbed_layer's_highest_heavy_atom_Å": 2.8, "bader_charge_of_the_bound_molecule_e": 0.02, "binding_energy_eV": {"r²SCAN+rVV10": -0.45, "rev-vdW-DF2": -0.39, "optB88-vdW": -0.55, "HSE06-D3(BJ)": -0.49, "ωB97M-V": -0.49, "spread": "0.16 eV (36%)"}, "vibrations": "estimated", "desorption": {"log10_prefactor_per_second_at_250_C": 16.1, "log10_rate_constant_per_second": {"r²SCAN+rVV10": [12.0, 12.8, "at once"], "rev-vdW-DF2": [12.8, "at once", "at once"], "optB88-vdW": [10.9, 11.9, 12.6], "HSE06-D3(BJ)": [11.6, 12.5, 13.1], "ωB97M-V": [11.5, 12.4, 13.0], "spread": [1.9, null, null]}}}, "fastest_reaction_by_r²SCAN+rVV10_at_250_C": {"equation": "O–H* + InCp → O–In* + CpH", "sort": "exchange of its C₅H₅ with the face's O–H", "lengths_at_its_top_Å": {"O–H, parting": 1.18, "H–C, forming": 1.47, "In–O, forming": 3.2}, "barrier_eV": {"r²SCAN+rVV10": 1.0, "rev-vdW-DF2": 0.98, "optB88-vdW": 0.89, "HSE06-D3(BJ)": 1.01, "ωB97M-V": 0.96, "spread": "0.12 eV (12%)"}, "top_eV": {"r²SCAN+rVV10": 0.55, "rev-vdW-DF2": 0.59, "optB88-vdW": 0.34, "HSE06-D3(BJ)": 0.52, "ωB97M-V": 0.47, "spread": "0.25 eV (45%)"}, "reaction_energy_with_the_by_product_in_the_gas_eV": {"r²SCAN+rVV10": -0.35, "rev-vdW-DF2": -0.38, "optB88-vdW": -0.54, "HSE06-D3(BJ)": -0.57, "ωB97M-V": -0.46, "spread": "0.22 eV (63%)"}, "desorption_barrier_of_the_by_product_eV": {"r²SCAN+rVV10": 0.4, "rev-vdW-DF2": 0.34, "optB88-vdW": 0.48, "HSE06-D3(BJ)": 0.41, "ωB97M-V": 0.44, "spread": "0.14 eV (35%)"}, "vibrations": "calculated and estimated", "log10_prefactor_per_second_at_250_C": 12.3}, "log10_rate_of_the_fastest_reaction_per_site_per_second": {"r²SCAN+rVV10": [-6.0, -4.9, -4.0], "rev-vdW-DF2": [-6.5, -5.2, -4.3], "optB88-vdW": [-3.6, -2.9, -2.4], "HSE06-D3(BJ)": [-5.7, -3.8], "ωB97M-V": [-5.1, -4.1, -3.4]}, "other_reactions": [{"equation": "[C₆H₅N]H* + InCp → [C₆H₅N]In* + CpH, where the inhibitor's group is in square brackets", "doubts": ["Some of these results are doubtful; see the notes after them."], "r²SCAN+rVV10": {"reaction_energy_with_the_by_product_in_the_gas_eV": 0.99}, "notes_on_the_results": {"doubts": ["Other bonds changed too, or an inhibitor was pushed up, and the energies include that."]}}]}}, "comparison": {"about": "These are calculated steps on ideal slabs, and no forecast of whether or where a film grows, even where the methods agree. A rule that we built on such steps called 22 of 50 published cases of selective deposition rightly (44%), where always saying “no selectivity” gets 25. What follows comes from the same states as the rates above. The precursor's uptake is how often an empty site gains it for at least a second. Where the bound molecule stays that long, every collision is assumed to count, less any that a calculated saddle before that state turns back. Otherwise it's the collisions times the chance of its likeliest reaction that leaves its central atom there. It has a range where a product can fall back or carry that atom off, or where the whole molecule, if it ignored its neighbours, would fill most sites but leaves within a second, as the further step that uses that state up takes a second or no time. Where r²SCAN+rVV10 has a by-product leave within that second, its calculated exit is the further step, and gives no range. By our own criterion the inhibitor stays where a lone molecule takes the layer's form within 100 s at 100 Pa, and then can't return to the gas within a second. A form that loses an H to a metal, or an acidic one to a bare metallic nitride's N or a metal's adsorbed O (whose hop to the metal is assumed), stays instead unless it's over 0.2 eV uphill in free energy, with that H adsorbed or gone as H₂ at 0.1 Pa, and always where we lack the H's energy. The layer is then taken to be complete, unless heat removes one of its molecules, or takes one over the top of a scission on a metal (other than a β hydrogen's), within a second, which may only thin it, and the precursor then has no rate. Nor has it where a form that wouldn't last crosses such a top, or loses one of two fragments other than H, sooner than it returns to the gas. Otherwise, where no form stays the surface is taken to be clean, though a few molecules may still break there, and where only another form does, whose layer wasn't calculated, the precursor has no rate. A layer is full by our own cut-off on what a further molecule gains, and a missing molecule's site is as it was before the inhibitor came. Further bonds, cross-links and reactions of a molecule's leftover ligands are left out, and only a few sorts of loss were searched. A form that has given off a by-product is assumed not to return, though on a hydroxylated oxide it might, by taking a neighbouring OH's proton.", "the_inhibitor's_fate": {"Mo(110)": {"note": "These leave out its decomposition, which has no calculated rate.", "r²SCAN+rVV10": ["stays unless it decomposes", "stays unless it decomposes", "stays unless it decomposes"], "rev-vdW-DF2": ["stays unless it decomposes", "stays unless it decomposes", "stays unless it decomposes"], "optB88-vdW": ["stays unless it decomposes", "stays unless it decomposes", "stays unless it decomposes"]}, "Al₂O₃": {"r²SCAN+rVV10": ["reacts too slowly to stay", "thins or decomposes", "thins or decomposes"], "rev-vdW-DF2": ["reacts too slowly to stay", "reacts too slowly to stay", "reacts too slowly to stay"], "optB88-vdW": ["reacts too slowly to stay", "thins or decomposes", "thins or decomposes"], "HSE06-D3(BJ)": ["reacts too slowly to stay", "thins or decomposes", "thins or decomposes"], "ωB97M-V": ["reacts too slowly to stay", "reacts too slowly to stay", "thins or decomposes"]}}, "log10_of_the_precursor's_uptake_on_Mo(110)_over_that_on_Al₂O₃": {"without the inhibitor": {"r²SCAN+rVV10": [2.0, 2.3], "rev-vdW-DF2": [2.8, 3.0, 3.1], "optB88-vdW": [0.3, 0.8]}}, "at_250_C": {"the inhibitor": "By r²SCAN+rVV10, on Mo(110) the inhibitor stays unless it decomposes, and on Al₂O₃ it thins or decomposes. On Mo(110) no rate is given for the layer's loss by heat. On Al₂O₃ heat removes a better-held molecule of the layer in about 10^-4 s (C₆H₆N* + H* → aniline, +1.1 eV). What that leaves can differ from the calculated gap. On Al₂O₃ H₂O removes a better-held molecule of the layer in very roughly 10^1 s (C₆H₆N* + H₂O → aniline + OH*, -0.2 eV). What that leaves can differ from the calculated gap. By rev-vdW-DF2 and ωB97M-V, on Al₂O₃ it reacts too slowly to stay.", "without the inhibitor": "By r²SCAN+rVV10, on Mo(110) the precursor binds by 2.7 eV and stays, and is assumed to be taken up at every collision, which is an upper limit, as any barrier on its way in is left out. On Mo(110) its bound state already has a bond far longer than in the gas, and so is partly reacted. On Al₂O₃ the precursor is taken up by reacting (O–H* + InCp → O–In* + CpH), at about 10^2 s⁻¹. Its calculated uptake is at least tenfold faster on Mo(110) by r²SCAN+rVV10 and rev-vdW-DF2, but within tenfold on the two by optB88-vdW. It's over 1 s⁻¹ on both by all 3 methods."}}, "run_times": {"about": "Measured hours of all the calculations that this pair draws on, most of which other records share. A card is a GPU.", "programs": ["dft", "dft", "PET-MAD-S 1.6.0", "simple-dftd3 1.7"], "r²SCAN+rVV10": {"core_hours": 1286.41}, "rev-vdW-DF2": {"core_hours": 118.23}, "optB88-vdW": {"core_hours": 118.64}, "HSE06-D3(BJ)": {"core_hours": 27.27, "card_hours": 0.12}, "ωB97M-V": {"core_hours": 123.9, "card_hours": 0.2}, "searches, and other runs": {"core_hours": 573.82, "card_hours": 0.27}}}